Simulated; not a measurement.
{"formula": "CsSc(SeO3)2", "space_group": "Pnma", "property": "relaxed structure and ground state", "method": {"name": "r²SCAN0", "program": "dft", "in_general": "The crystal is relaxed with density functional theory in a plane-wave PAW code, using r²SCAN0, a hybrid of r²SCAN with a quarter of exact exchange, with spin. DFT starts from a learned potential's guess (PET-MAD or PET-OMat) where that lies near the starting structure, and from the starting structure too where the guess goes far. A few collinear magnetic orders are tried wherever a moment survives, and the relaxation keeps the starting symmetry unless such an order lowers it. All this is at 0 K, for perfectly ordered crystals, without zero-point energy, spin–orbit coupling, a Hubbard U or long-range dispersion forces. Here r²SCAN relaxes each crystal first and searches its magnetic orders. r²SCAN0 then relaxes it again on a coarser k-mesh, and its energy is corrected to the usual mesh by the change that r²SCAN shows between the two. In HSE06, where we tested it, that leaves an error of about 2 meV per atom in an insulator, and up to 20 in a metal. Where both functionals give a crystal no moments and a gap of over 0.15 eV, and r²SCAN shows that the coarser mesh displaces its structure, that is corrected in the same way."}, "structure": {"cell": {"a": 17.555, "b": 5.597, "c": 7.01}, "sites": [["Cs", "4c", 0.1052, 0.25, 0.129], ["Sc", "4c", 0.37, 0.25, 0.1429], ["Se", "4c", 0.0319, 0.25, 0.608], ["Se", "4c", 0.2505, 0.25, 0.5786], ["O", "4c", 0.3133, 0.25, 0.3989], ["O", "4c", 0.4361, 0.25, 0.8849], ["O", "8d", 0.0532, 0.0154, 0.7483], ["O", "8d", 0.1952, 0.0183, 0.5186]], "relaxed_in": "r²SCAN0", "starting_structure": "a measured one from the Crystallography Open Database", "before_relaxation": {"space_group": "Pnma", "cell": {"a": 17.48, "b": 5.604, "c": 6.992}, "sites": [["Cs", "4c", 0.1062, 0.25, 0.1306], ["Sc", "4c", 0.3698, 0.25, 0.1471], ["Se", "4c", 0.0311, 0.25, 0.6101], ["Se", "4c", 0.2518, 0.25, 0.5848], ["O", "4c", 0.3151, 0.25, 0.407], ["O", "4c", 0.4344, 0.25, 0.8851], ["O", "8d", 0.0524, 0.0128, 0.7529], ["O", "8d", 0.1965, 0.0184, 0.5241]]}}, "values": {"volume_Å3_per_atom": 17.22, "density_g_per_cm3": 4.16, "formation_energy_eV_per_atom": -1.898, "band_gap_eV": 6.96, "least_direct_gap_eV": 6.99, "magnetic_order": "none"}, "measured": ["Measured at 298 K: a = 17.480 Å, b = 5.604 Å and c = 6.992 Å (Song and Ok, Inorganic Chemistry, 2015; COD 4342921). The relaxed volume is 0.6% larger. In the measured cell, the relaxed fractional coordinates put every atom within 0.07 Å of its measured place."], "notes_on_the_results": {"notes": ["Relaxed CsSc(SeO₃)₂: space group Pnma, 40 atoms in the primitive cell, 17.22 Å³ per atom, 4.16 g/cm³", "Neighbours: Cs has 12 O at 3.11 to 3.89 Å and 4 Se (1 at 3.60, 2 at 3.79 and 1 at 3.87 Å) [3 more Se at 4.05 to 4.13 Å]. Sc has 6 O at 2.05 to 2.15 Å [ScO₆ octahedron, angles 87 to 96°]. Se1 has 3 O at 1.68 Å and 1 Cs at 3.60 Å. Se2 has 3 O at 1.67 Å and 2 Cs at 3.79 Å. O1 and O2 have 1 Se at 1.67 to 1.68 Å, 1 Sc at 2.05 to 2.15 Å (Se–O–Sc 121 to 168°) and 2 Cs at 3.40 to 3.53 Å. O3 has 1 Se at 1.68 Å, 1 Sc at 2.14 Å (Se–O–Sc 119°) and 2 Cs at 3.11 and 3.27 Å. O4 has 1 Se at 1.67 Å, 1 Sc at 2.08 Å (Se–O–Sc 141°) and 2 Cs at 3.41 and 3.89 Å.", "Formation energy: −1.898 eV per atom, from bcc Cs (space group Im-3m), hcp Sc (space group P6_3/mmc, ferromagnetic in the lowest state that our search found in r²SCAN0, unlike the real metal), trigonal Se (space group P3_121) and O₂ molecules.", "Magnetism: no moments.", "r²SCAN had relaxed the crystal to 17.41 Å³ per atom.", "Band gap (r²SCAN0): 6.96 eV, indirect, from a point near k = (0, 0.24, 0.29) to the zone-boundary point k = (0, 0.5, 0.5). The least direct gap is 6.99 eV, at the zone-boundary point k = (0, 0.5, 0.5). On this structure r²SCAN's gap is 4.81 eV, and its least direct gap is 4.84 eV. Here k is in the reciprocal axes of the conventional cell."]}, "run_times": {"this_calculation": ["The learned potential PET-MAD, first guess at the structure, which DFT may not use (40 atoms): 14 s on 4 vCPUs (AMD EPYC).", "r²SCAN single point, 3 runs (40 atoms): from 13 s (72 k-points) to 18 s (16 k-points, spin-polarised) on 16 vCPUs, summing to 47 s.", "r²SCAN single point (40 atoms, 9 k-points): 21 s on 4 vCPUs (Intel Xeon).", "r²SCAN relaxation (40 atoms, 16 k-points, 5 steps): 15 s on 16 vCPUs (AMD EPYC).", "r²SCAN0 relaxation (40 atoms, 9 k-points, 7 steps): 2.5 min on 16 vCPUs (AMD EPYC).", "r²SCAN single point with band energies, 5 runs (40 atoms, 16 k-points): from 18 s (bands at 32 k-points) to 29 s (bands at 36 k-points) on 16 vCPUs, summing to 1.9 min.", "r²SCAN0 single point with band energies (40 atoms, 12 k-points, bands at 4 k-points): 72 s on 32 vCPUs (AMD EPYC).", "Together these used 2.1 vCPU-hours."]}}